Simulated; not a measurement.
{"formula": "Rb2MoO3(SeO3)", "space_group": "Pnma", "property": "lattice thermal conductivity", "of": {"temperature_K": 300}, "method": {"name": "the phonons' Boltzmann equation with three-phonon, four-phonon and isotope scattering, and wave-like tunnelling between branches, on forces from r²SCAN", "program": "The DFT code, and phono3py 4.13, with our own scripts for the force constants, the four-phonon rates and the isotopes' scattering", "known_error": "In our test of r²SCAN near 300 K on 7 crystals with such strongly damped phonons, it was typically a factor of 1.4 from the measured value, and mostly too low. Our first tests had four-phonon rates from the quartic constants alone. With this record's method, on r²SCAN's or r²SCAN+rVV10's forces from the DFT code, 68 crystals' conductivities near 300 K lay a median of 12% above their measured values, and missed them by a factor of 1.3 on average. Most of those have no molecular ion."}, "notes": ["The conductivity is a mean over directions, for the perfect lattice as it is at 0 K, whether or not that survives to this temperature.", "The force constants were fitted to the forces in 36 randomly displaced supercells, with Born charges found by perturbation theory with r²SCAN.", "The strongest bonds set the cubic forces' share, which says little of a loosely held atom.", "The carriers' medians are weighted by the heat that each mode carries, and that of the free path needn't be the product of the other two. These medians follow whichever modes still carry the heat, so more scattering can raise them.", "The carriers' speed along a direction is only its part that way, and the figures that name no direction are of the mean.", "Branches are counted from the lowest at each wavevector.", "The phonons' mesh has 105 wavevectors, and a listed mode's share of the heat is that of all its equivalent wavevectors together. The modes nearest Γ also stand for the longer waves that the mesh misses, so their shares, and those of the lowest frequencies, depend on the mesh.", "Tunnelling between branches is in the conductivity, and is left out of the shares of the heat and of the medians.", "An element's sites are numbered in the order in which the structure lists them.", "Wavevectors q are in the reciprocal axes of the conventional cell.", "The remaining notes are on the crystal's structure and ground state.", "In a wide-gap oxide of Ti, V, Nb, Ta, Mo or W, the gap in r²SCAN is typically 0 to 15% below the measured edge of absorption, by our tests."], "caution": "Some of these results are doubtful; see the notes after them.", "values": {"conductivity_W_per_m_K": 0.81, "conductivity_by_axis_W_per_m_K": {"a": 1.3, "b": 0.61, "c": 0.48}, "isotopically_pure_conductivity_W_per_m_K": 0.81, "conductivity_in_100_nm_grains_W_per_m_K": 0.76, "conductivity_by_axis_within_one_100_nm_grain_W_per_m_K": {"a": 1.3, "b": 0.58, "c": 0.44}, "frequency_below_which_heat_is_carried_in_100_nm_grains_cm-1": {"50%": 69, "90%": 794}, "percent_of_heat_by_the_lowest_three_branches_in_100_nm_grains": 35, "lattice_thermal_diffusivity_mm2_per_s": 0.43, "isochoric_heat_capacity_MJ_per_m3_K": 1.87, "heat_carriers": {"median_free_path_nm": 3.2, "median_speed_km_per_s": 1.8, "median_lifetime_ps": 1.8, "percent_of_heat_capacity_that_carries_half_the_heat": 2.1}, "heat_carriers_along_the_best_direction": {"median_speed_km_per_s": 1.8, "median_lifetime_ps": 0.82, "percent_of_heat_capacity_that_carries_half_the_heat": 1.8}, "heat_carriers_along_the_worst_direction": {"median_speed_km_per_s": 1.4, "median_lifetime_ps": 5.3, "percent_of_heat_capacity_that_carries_half_the_heat": 0.26}, "frequency_below_which_heat_is_carried_cm-1": {"50%": 60, "90%": 792}, "percent_of_heat_by_frequency_cm-1": {"0 to 100": 59, "100 to 200": 16, "200 to 300": 5, "300 to 400": 3, "400 to 500": 1, "500 to 600": 0, "600 to 700": 0, "700 to 800": 8, "800 to 900": 6, "over 900": 1}, "percent_of_heat_by_branch": {"1": 17, "2": 14, "3": 8, "4": 3, "5": 3, "6": 0, "7 to 120": 54}, "modes_that_carry_the_most_heat": [{"branch": 3, "at": "q = (1/5, 0, 0)", "equivalent_wavevectors": 2, "frequency_cm-1": 30, "speed_km_per_s": 3.3, "lifetime_ps": 7.2, "percent_of_heat": 3.2}, {"branch": 2, "at": "q = (0, 0, 1/3)", "equivalent_wavevectors": 2, "frequency_cm-1": 15, "speed_km_per_s": 1.8, "lifetime_ps": 25, "percent_of_heat": 3.1}, {"branch": 1, "at": "q = (1/5, 0, 0)", "equivalent_wavevectors": 2, "frequency_cm-1": 16, "speed_km_per_s": 1.9, "lifetime_ps": 22, "percent_of_heat": 3.0}, {"branch": 1, "at": "q = (1/5, 1/7, 1/3)", "equivalent_wavevectors": 8, "frequency_cm-1": 26, "speed_km_per_s": 1.8, "lifetime_ps": 5.5, "percent_of_heat": 2.1}, {"branch": 1, "at": "q = (1/5, 1/7, 0)", "equivalent_wavevectors": 4, "frequency_cm-1": 20, "speed_km_per_s": 1.6, "lifetime_ps": 11, "percent_of_heat": 1.9}, {"branch": 2, "at": "q = (1/5, 1/7, 1/3)", "equivalent_wavevectors": 8, "frequency_cm-1": 28, "speed_km_per_s": 1.9, "lifetime_ps": 4.3, "percent_of_heat": 1.7}, {"branch": 2, "at": "q = (1/5, 0, 1/3)", "equivalent_wavevectors": 4, "frequency_cm-1": 24, "speed_km_per_s": 2.0, "lifetime_ps": 6.1, "percent_of_heat": 1.7}, {"branch": 1, "at": "q = (0, 0, 1/3)", "equivalent_wavevectors": 2, "frequency_cm-1": 12, "speed_km_per_s": 1.5, "lifetime_ps": 19, "percent_of_heat": 1.6}], "heat_capacity_weighted_anharmonic_linewidth_percent_of_frequency": 4.6, "cubic_forces_at_classical_thermal_displacements_percent_of_harmonic": 16, "four_phonon_percent_of_heat_carrying_phonons_scattering": 14, "tunnelling_percent_of_conductivity": 30}, "structure": {"cell": {"a": 7.811, "b": 6.204, "c": 14.424}, "sites": [["Rb", "4c", 0.1266, 0.25, 0.0328], ["Rb", "4c", 0.1578, 0.25, 0.2993], ["Mo", "4c", 0.1013, 0.25, 0.7691], ["Se", "4c", 0.0826, 0.25, 0.5623], ["O", "4c", 0.2578, 0.25, 0.4981], ["O", "4c", 0.329, 0.25, 0.7778], ["O", "8d", 0.0469, 0.0253, 0.8349], ["O", "8d", 0.1111, 0.0481, 0.6438]], "relaxed_in": "r²SCAN", "starting_structure": "a measured one from the Crystallography Open Database"}, "ground_state": {"method": "r²SCAN", "program": "dft", "energy_above_hull_meV_per_atom": 0, "magnetic_order": "none"}, "notes_on_the_results": {"notes": ["The isotopes' scattering is by Tamura's formula, with each atom's density of modes from our own sum over 8,333 wavevectors, in place of phono3py's widths.", "The four-phonon rates are our own sum of the golden rule. Beside the quartic constants, their amplitude has the cubic ones in second order, which cancel much of the quartic term where stiff bonds swing.", "Resonances, which the three-phonon rates already count, are subtracted from the four-phonon ones, and a rate that then falls below zero is set to zero.", "The conductivity along c may not be converged, since the mesh of phonons has no more wavevectors along c than the coarser one that checks it.", "The conductivity would be 12% higher without four-phonon scattering, and 1% lower in the relaxation-time approximation.", "Our own correction for the longest sound waves, which phono3py's mesh samples poorly, gives 9% of the conductivity.", "The grains' walls are taken to scatter every phonon. The conductivity in grains includes 0.24 W/(m K) of tunnelling, which was calculated again with the walls' scattering added to the modes' widths. The values by axis within one grain include tunnelling.", "Tunnelling isn't calculated again for the mean values without four-phonon scattering and with one isotope of each element, but is held at 0.24 W/(m K).", "By the fitted force constants, the lowest optical mode at Γ is 29 cm⁻¹, moving the atoms mostly along b, with 33% of its kinetic energy on Rb (30% on Rb2), 32% on Mo and 27% on O (15% on O3); and the lowest mode of the waves that double the cell, at q = (0, 0, 1/2), is 17 cm⁻¹, moving the atoms mostly along b, with 38% of its kinetic energy on Rb (21% on Rb2 and 17% on Rb1), 23% on Mo, 23% on O and 17% on Se. Under 40 cm⁻¹ the fit can be off by tens of cm⁻¹, and can hide a weak instability. A mode can be low because its atoms are heavy, so these shares needn't show which atom is held most loosely.", "At 300 K its phonons are strongly damped. Heat then also shifts their frequencies, which is left out, and can change the value by a third or more.", "A separate calculation of its harmonic spectrum, by frozen waves, found no imaginary mode at its own wavevectors."]}, "run_times": {"this_property": ["Drawing of randomly displaced supercells: 3 s on 4 vCPUs (AMD EPYC).", "r²SCAN single point, 40 runs: from 9 s (120 atoms, 2 k-points) to 66 s (200 atoms, 2 k-points) on 16 vCPUs, summing to 18 min.", "r²SCAN DFPT permittivity and Born charges with their ground state (40 atoms, 18 k-points, further k-points of its own for the field's response): 48 s on 16 vCPUs (AMD EPYC).", "phono3py and our own script, phonon Boltzmann transport with three-phonon scattering and randomly sampled four-phonon processes, after a fit of force constants to given forces (40 atoms, 105 three-phonon q-points): 13 min on 16 vCPUs (AMD EPYC).", "Together these used 8.7 vCPU-hours."]}}